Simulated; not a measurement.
{"formula": "BaOsTeO6", "space_group": "P312", "property": "magnetic ground state among collinear orders", "method": {"name": "r²SCAN", "program": "dft", "known_error": "On insulators without a U in our tests, it told rightly whether a magnet has a net moment or is an antiferromagnet in 124 of 135, missed measured ordered moments by 0.4 μB on average, and gave an order to 9 of 22 that really have none. Its competing phases and elements may have used any of our builds. Put on one zero, their energies agreed within 0.13 meV per atom in nine of ten, but about one magnetic run in fifty ended in another state."}, "notes": ["The moments are spins alone, and a site's is that within a sphere whose radius is about 0.4 of its atom's shortest bond. That holds only a third to three quarters of a 4d or 5d ion's spin.", "The values with spin–orbit coupling rest on a further run, with no atom moved and the spins started along c. All the others leave it out.", "With spin–orbit coupling a gap in r²SCAN is usually too narrow, so it needn't be nearer the real one than the gap without.", "The magnetic orders were compared without spin–orbit coupling, which is strong on Os, and can change which is lowest."], "caution": "Some of these results are doubtful; see the notes after them.", "values": {"magnetic_order": "antiferromagnetic", "kind_of_order_is_decided_in_this_method": true, "net_moment_μB_per_formula_unit": 0.0, "site_moments_μB": {"Os": [1.02, -1.02], "O": [0.06, -0.06]}, "with_spin_orbit": {"sizes_of_spin_moments_μB": {"Os": 0.99}}, "without_it_on_the_same_k_points": {"sizes_of_spin_moments_μB": {"Os": 1.02}}, "list_of_orders": [{"order": "the ground state's order (spins opposed in none of the Os–Os pairs at 5.32 Å and all at 5.74 Å)", "energy_meV_per_magnetic_atom": -1.1}, {"order": "spins opposed in none of the Os–Os pairs at 5.32 Å and half at 5.74 Å", "energy_meV_per_magnetic_atom": -0.5}, {"order": "parallel spins", "energy_meV_per_magnetic_atom": 0}, {"order": "spins opposed in 1/3 of the Os–Os pairs at 5.32 Å and all at 5.74 Å", "energy_meV_per_magnetic_atom": 19.3}]}, "structure": {"cell": {"a": 5.32, "c": 5.744}, "sites": [["Ba", "1a", 0, 0, 0], ["Os", "1d", "1/3", "2/3", 0.5], ["Te", "1f", "2/3", "1/3", 0.5], ["O", "6l", -0.0028, 0.383, 0.6913]], "relaxed_in": "r²SCAN", "starting_structure": "a calculated one from the Alexandria database"}, "ground_state": {"method": "r²SCAN", "program": "dft", "energy_above_hull_meV_per_atom": 38}, "notes_on_the_results": {"notes": ["By their coarse meshes of k-points, the list's energies can be several meV off.", "Spins are parallel out to 5.32 Å, and opposed in all of the Os–Os pairs at 5.74 Å and in all at 7.83 Å. The spins form alternating (001) layers, 5.7 Å apart.", "This is the lowest state found from seven collinear starts. The list's distances and energies, per Os, are from rougher runs with fewer k-points, on the structure relaxed from parallel spins. With the full k-points, and relaxed only where that promised a gain, this state lies 1.0 meV per Os below parallel spins. Relaxing this order promised next to no gain, so its structure is the one to which the parallel start relaxed. The list leaves out further states, from +36 up.", "Without a U, the gap in r²SCAN of a compound with moments on an open d shell can be several times too narrow.", "By the formula's charges, its Os has four 5d electrons, and in an octahedron spin–orbit coupling usually leaves such an ion with no moment (J = 0). So the real crystal may well have no moments on Os, and no order of them. In our tests K₂OsBr₆ and Ba₂YIrO₆ kept their moments even with the coupling, though both are really non-magnetic (Warzanowski et al., doi:10.1103/PhysRevB.108.125120, 2023; and Hammerath et al., arXiv:1707.06027, 2017)."]}}